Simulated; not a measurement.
{"material": "amorphous Hf₈₂Zr₁₀Al₈ oxide", "family": "amorphous high-κ oxides", "design": {"base": "Hf", "second": "Zr", "second_percent": 10, "third": "Al", "third_percent": 8, "fourth": null, "fourth_percent": 0, "nitrogen": 0}, "nominal_atomic_percent": {"Al": 2.7, "Hf": 27.7, "O": 66.22, "Zr": 3.38}, "method": "One cell of this glass, which learned potentials quenched from the melt and DFT then relaxed. One cell's values scatter about the glass's. Springs kept the hot anions from pairing. So fast a quench leaves more disorder than a real glass has, and the composition may really crystallise or unmix. VASP then calculated the cells in r²SCAN+rVV10 at one k-point, without spin. A cell counts as relaxed if no force is over 0.15 eV/Å. A learned potential proposes how the ions follow a strain or a field, and directions in which it slides are pinned. That can leave one cell's modulus a fifth too high. The moduli are Voigt's averages, an upper bound. Neighbours are counted within 1.32 times the cation's usual distance to its three nearest anions, and their means are over the cations. The mean bond length averages each kind of bond's median. The formation energy is from the elements' crystals and molecules, whose runs had their own cutoff and k-meshes, with no correction. The electrons' responses are plain r²SCAN's. The spectrum is of independent electrons on a finer mesh, with the empty bands raised by HSE06's shift. Tauc's line is fitted where α is 30,000 to 200,000 per cm, and no gap is given where it ends well below the cells' lowest transitions. The index is at 633 nm, from ε∞ in a finite field, with that spectrum's dispersion.", "check_against_measurements": {"summary": "Against measurements on dense films and bulk glasses of oxides and oxynitrides, this method's mean error, and its root-mean-square error in a change, were: density 1% low and 5% (45 cases); Young's modulus 18% low and 21% (29 cases); index 1% high and 3% (34 cases); dielectric constant κ 3% low and 37% (76 cases); Tauc gap 13% low and 23% (31 cases, and 1 with no value). Over amorphous materials of all sorts, they were 1% high and 2% for 50 bond lengths, and 1% high and 13% for 53 coordination numbers. No formation energy or thermal conductivity was compared.", "properties": {"density": {"bar": "met", "least_change_taken_as_resolved": "12%"}, "Young's modulus": {"bar": "missed, with an error in a change of 21% (23% among films), against a bar of 11% and 64% for predicting no change", "least_change_taken_as_resolved": "26%"}, "refractive index": {"bar": "missed, with an error in a change of 4.1% among films, against a bar of 3.5% and 19% for predicting no change", "least_change_taken_as_resolved": "7%"}, "dielectric constant κ": {"bar": "missed, with an error in a change of 37% (45% among films), against a bar of 15% and 90% for predicting no change", "least_change_taken_as_resolved": "57%"}, "Tauc gap": {"bar": "missed, with an error in a change of 23%, against a bar of 9% and 39% for predicting no change", "least_change_taken_as_resolved": "26%"}, "mean bond length": {"bar": "missed, with an error in a change of 2.7% among films, against a bar of 2% and 22% for predicting no change", "least_change_taken_as_resolved": "4%"}, "mean coordination number": {"bar": "missed, with an error in a change of 13% (15% among films), against a bar of 10% and 69% for predicting no change", "least_change_taken_as_resolved": "17%"}}}, "atoms_in_the_cell": {"Al": 2, "Hf": 28, "O": 65, "Zr": 3}, "density_g_per_cm3": 8.848, "youngs_modulus_gpa": 133.661, "mean_coordination": 6.303, "mean_bond_length_angstrom": 2.088, "formation_energy_ev_per_atom": -3.692, "bulk_modulus_gpa": 102.321, "shear_modulus_gpa": 52.118, "failures": [], "structure_from_the_learned_potential": {"cubic_cell_side_angstrom": 10.647, "positions_angstrom": {"Al": [[1.66, 10.498, 2.948], [9.736, 10.131, 8.836]], "Hf": [[9.996, 5.508, 2.542], [3.958, 4.791, 1.535], [5.215, 7.658, 6.57], [7.782, 7.603, 4.066], [5.073, 4.88, 4.564], [4.697, 0.697, 0.912], [0.902, 7.678, 8.633], [8.648, 6.796, 7.563], [8.973, 10.061, 1.478], [3.014, 1.7, 5.789], [7.918, 9.788, 6.468], [7.342, 3.183, 1.866], [4.475, 10.542, 8.467], [6.298, 4.858, 8.981], [1.166, 2.893, 1.9], [1.423, 7.674, 1.515], [6.066, 1.907, 6.597], [2.008, 5.051, 4.353], [7.282, 7.182, 0.868], [6.288, 0.361, 3.793], [7.775, 1.821, 9.575], [4.101, 7.501, 9.84], [4.32, 8.149, 3.177], [9.536, 1.494, 4.528], [1.389, 0.051, 10.595], [0.127, 3.734, 7.181], [2.916, 2.891, 9.825], [9.447, 4.918, 10.221]], "O": [[4.579, 9.391, 10.409], [2.065, 0.126, 4.649], [5.948, 0.932, 9.896], [8.392, 0.203, 3.228], [4.001, 6.077, 5.953], [6.045, 10.573, 7.205], [7.924, 6.25, 9.584], [9.242, 2.86, 6.037], [7.544, 0.989, 5.421], [3.2, 0.831, 9.817], [10.402, 6.01, 8.722], [6.303, 3.558, 5.419], [4.269, 8.532, 5.032], [4.265, 1.955, 7.463], [7.41, 3.74, 10.462], [6.373, 6.369, 5.032], [6.204, 7.466, 2.55], [4.103, 8.62, 8.008], [8.72, 5.79, 4.036], [9.611, 5.337, 6.475], [9.894, 10.517, 5.781], [1.884, 3.619, 8.263], [10.16, 3.878, 1.242], [2.26, 4.283, 0.511], [5.053, 9.978, 2.516], [0.399, 4.071, 3.621], [9.603, 3.367, 8.916], [6.777, 9.23, 4.799], [1.127, 2.041, 0.022], [9.973, 0.024, 10.443], [3.506, 3.738, 5.419], [5.72, 4.333, 2.642], [2.514, 6.471, 8.891], [2.796, 3.699, 2.897], [7.011, 8.156, 7.428], [2.486, 8.843, 2.828], [0.807, 10.225, 8.457], [0.461, 9.64, 1.733], [7.251, 5.318, 7.256], [6.061, 1.628, 2.23], [9.56, 8.46, 8.443], [6.795, 2.937, 8.153], [8.46, 0.422, 8.166], [4.349, 2.813, 0.697], [8.846, 7.983, 5.776], [10.606, 6.468, 0.74], [4.871, 1.257, 4.905], [1.796, 8.595, 10.281], [8.392, 3.077, 3.563], [7.698, 9.065, 0.357], [5.533, 6.176, 0.116], [3.743, 5.986, 3.362], [1.043, 2.191, 6.062], [3.247, 6.864, 1.045], [0.374, 1.323, 3.02], [8.834, 8.015, 2.394], [8.237, 1.524, 0.876], [1.276, 8.063, 6.757], [2.909, 0.065, 7.049], [5.023, 6.372, 8.256], [8.214, 5.437, 1.44], [1.462, 5.119, 6.271], [2.625, 0.63, 1.653], [4.353, 4.127, 8.979], [1.028, 6.524, 3.206]], "Zr": [[8.156, 4.443, 5.432], [3.192, 5.118, 7.543], [1.19, 9.967, 6.355]]}}, "structure_relaxed_by_dft": {"cubic_cell_side_angstrom": 10.611, "positions_angstrom": {"Al": [[1.643, 10.474, 2.932], [9.691, 10.083, 8.8]], "Hf": [[9.959, 5.486, 2.529], [3.963, 4.785, 1.523], [5.204, 7.655, 6.531], [7.747, 7.58, 4.04], [5.051, 4.864, 4.558], [4.694, 0.697, 0.912], [0.905, 7.627, 8.618], [8.615, 6.772, 7.531], [8.94, 10.064, 1.468], [3.009, 1.699, 5.775], [7.886, 9.756, 6.437], [7.321, 3.196, 1.864], [4.469, 10.495, 8.445], [6.276, 4.841, 8.967], [1.18, 2.88, 1.9], [1.404, 7.66, 1.5], [6.053, 1.903, 6.593], [1.994, 5.041, 4.339], [7.276, 7.17, 0.851], [6.258, 0.362, 3.782], [7.789, 1.81, 9.552], [4.082, 7.471, 9.797], [4.286, 8.102, 3.117], [9.508, 1.501, 4.536], [1.374, 0.061, 10.539], [0.12, 3.736, 7.157], [2.919, 2.876, 9.78], [9.418, 4.891, 10.187]], "O": [[4.582, 9.35, 10.374], [2.053, 0.134, 4.629], [5.944, 0.929, 9.865], [8.353, 0.186, 3.236], [3.996, 6.073, 5.931], [6.007, 10.517, 7.162], [7.897, 6.237, 9.56], [9.186, 2.848, 6.051], [7.518, 0.996, 5.404], [3.193, 0.821, 9.786], [10.374, 5.942, 8.671], [6.265, 3.544, 5.418], [4.244, 8.484, 4.974], [4.246, 1.964, 7.457], [7.397, 3.724, 10.432], [6.364, 6.343, 5.026], [6.185, 7.43, 2.532], [4.064, 8.582, 7.974], [8.679, 5.775, 4.006], [9.582, 5.329, 6.423], [9.859, 10.469, 5.76], [1.877, 3.585, 8.222], [10.126, 3.857, 1.234], [2.259, 4.278, 0.514], [5.042, 9.936, 2.498], [0.394, 4.05, 3.614], [9.563, 3.325, 8.894], [6.733, 9.191, 4.796], [1.131, 2.043, 0.017], [9.915, 0.077, 10.381], [3.486, 3.74, 5.423], [5.708, 4.322, 2.644], [2.506, 6.422, 8.883], [2.798, 3.672, 2.905], [6.991, 8.129, 7.418], [2.454, 8.83, 2.809], [0.798, 10.181, 8.426], [0.445, 9.618, 1.696], [7.234, 5.289, 7.242], [6.041, 1.63, 2.23], [9.534, 8.401, 8.461], [6.784, 2.918, 8.144], [8.415, 0.405, 8.123], [4.346, 2.813, 0.689], [8.813, 7.952, 5.755], [10.564, 6.448, 0.711], [4.844, 1.259, 4.9], [1.82, 8.567, 10.24], [8.371, 3.07, 3.562], [7.669, 9.064, 0.343], [5.503, 6.115, 0.13], [3.727, 5.958, 3.353], [1.016, 2.202, 6.001], [3.253, 6.873, 1.076], [0.356, 1.306, 2.998], [8.807, 7.972, 2.356], [8.214, 1.524, 0.907], [1.271, 8.011, 6.744], [2.895, 0.07, 7.032], [5.02, 6.36, 8.226], [8.182, 5.411, 1.433], [1.457, 5.119, 6.258], [2.613, 0.653, 1.652], [4.349, 4.114, 8.951], [1.026, 6.504, 3.183]], "Zr": [[8.123, 4.428, 5.407], [3.19, 5.093, 7.504], [1.191, 9.914, 6.33]]}}, "run_times": ["melt and quench on the learned potential PET-MAD-S 1.6 (with VASP's single points, to correct its pressure), 6 runs (98 to 103 atoms): 4,239 to 10,500 s each on 4 vCPUs (AMD EPYC, Intel Xeon).", "r²SCAN+rVV10 relaxation in VASP, 6 runs (98 to 103 atoms): 334 to 663 s each on 16 vCPUs (AMD EPYC, Intel Xeon).", "r²SCAN response to a field in VASP, 4 runs (98 to 103 atoms): 1,528 to 2,135 s each on 16 vCPUs (AMD EPYC).", "r²SCAN+rVV10 force constants in VASP, 4 runs (98 to 103 atoms): 446 to 1,071 s each on 16 vCPUs (AMD EPYC, Intel Xeon).", "r²SCAN+rVV10 elastic constants in VASP, 5 runs (98 to 103 atoms): 1,049 to 1,889 s each on 16 vCPUs (AMD EPYC, Intel Xeon).", "HSE06 levels in VASP, 4 runs (98 to 103 atoms): 246 to 630 s each on 16 vCPUs (AMD EPYC).", "r²SCAN optical spectrum in VASP, 4 runs (98 to 103 atoms): 458 to 857 s each on 16 vCPUs (AMD EPYC, Intel Xeon).", "r²SCAN+rVV10 elastic constants in VASP, with no result: 928 s on 16 vCPUs (AMD EPYC)."]}